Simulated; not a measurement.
{"formula": "InAl2P3", "space_group": "Cc", "property": "surface energy and band edges", "of": {"face": "(0 0 1)", "terminations": ["half a plane of P, with P at 0.14 Å beneath it as cut", "half a plane of P, with InAl2 at 2.38 Å beneath it as cut"]}, "method": {"name": "r²SCAN on a slab", "program": "dft"}, "notes": ["The cut leaves half of one plane on each side, and a face that ends in a whole plane can have very different values.", "The cut breaks 7.3 Al–P (2.38 to 2.39 Å) and 4.9 In–P (2.53 to 2.55 Å) bonds per nm², for the two new faces together.", "The slab's two sides differ, so its energy and stress are their means, and any pair of numbers is in the order of the terminations.", "The slab is bare and stoichiometric. A learned potential (PET-OMat) chose its cut.", "The remaining notes are on the crystal's structure and ground state.", "The gap in r²SCAN is typically 20 to 30% too narrow, by our tests."], "caution": "Some of these results are doubtful; see the notes after them.", "structure": {"cell": {"a": 6.87, "b": 11.917, "c": 6.865, "beta": 109.34}, "sites": [["In", "4a", 0, 0.0863, 0], ["Al", "4a", 0.0002, 0.4172, 1], ["Al", "4a", 0.0007, 0.2535, 0.5006], ["P", "4a", 0.1067, 0.4179, 0.3672], ["P", "4a", 0.1331, 0.2609, 0.869], ["P", "4a", 0.137, 0.093, 0.3906]], "relaxed_in": "r²SCAN", "starting_structure": "a calculated one from the Alexandria database", "slab": {"atoms": 36, "thickness_A": 19.4, "surface_cell": {"a": 6.87, "b": 6.88, "gamma": 60.0}}}, "values": {"mean_surface_energy_J_per_m2": null, "ionisation_energy_eV": null, "electron_affinity_eV": null}, "ground_state": {"method": "r²SCAN", "program": "dft", "energy_above_hull_meV_per_atom": 3, "magnetic_order": "none"}, "notes_on_the_results": {"notes": ["As cut, the slab has an electric field inside, from a polar cut or from charge that passes between its sides, and it wasn't relaxed. Another termination of this face needn't have one. Such a field tilts a slab's levels, and makes its energy depend on its thickness. So its figures are unreliable, and none is given as a value."], "on_the_method": {"known_error": "None applies, since it gives no value."}}, "run_times": {"this_property": ["The learned potential PET-OMat, first guess at the structure, which DFT may not use (12 atoms): 7 s on 4 vCPUs (Intel Xeon).", "The learned potential PET-OMat, screening and relaxations of candidate slabs, 5 runs (at most 128 atoms): from 31 s (1 face) to 5.4 min (14 faces) on 16 vCPUs (AMD EPYC), summing to 9.3 min.", "r²SCAN relaxation in a fixed cell (24 atoms, 9 k-points, cell with vacuum, 5 steps): 23 s on 4 vCPUs (AMD EPYC 9R45).", "r²SCAN relaxation in a fixed cell, 2 runs (cell with vacuum, 5 steps): 21 s (36 atoms, 9 k-points) and 65 s (108 atoms, 4 k-points) on 16 vCPUs (AMD EPYC).", "r²SCAN relaxation in a fixed cell (72 atoms, 4 k-points, cell with vacuum, 5 steps): 4 s on one H100 GPU.", "r²SCAN single point, 10 runs: from 7 s (12 atoms, 36 k-points) to 90 s (72 atoms, 4 k-points, cell with vacuum) on 4 vCPUs, summing to 3.9 min.", "r²SCAN single point, 17 runs: from 14 s (36 atoms, 9 k-points, cell with vacuum) to 2.2 min (72 atoms, 32 k-points, cell with vacuum) on 16 vCPUs (AMD EPYC), summing to 14 min.", "r²SCAN single point with band energies, 2 runs (cell with vacuum): 38 s (36 atoms, 9 k-points, bands at 20 k-points) and 1.8 min (108 atoms, 4 k-points, bands at 12 k-points) on 16 vCPUs (AMD EPYC).", "r²SCAN single point with band energies, 2 runs (12 atoms, bands at 1 k-point): 8 s (36 k-points) and 8 s (3×3×3 k-mesh) on 4 vCPUs (AMD EPYC).", "HSE06 single point (12 atoms, 36 k-points): 14 s on 16 vCPUs (AMD EPYC).", "HSE06 single point, 2 runs (4 k-points, cell with vacuum): 99 s (24 atoms) and 50 min (72 atoms) on 16 vCPUs (AMD EPYC).", "Together these used 21 vCPU-hours and 4 s of an H100.", "These runs were for 8 cuts of its faces together."]}}